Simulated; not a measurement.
{"formula": "KSn2I6", "space_group": "C2/m", "property": "plasma frequency and Fermi velocity", "method": {"name": "r²SCAN+rVV10", "program": "The DFT code and BoltzTraP2 26.3.1", "known_error": "In our tests on 28 metals, its plasma frequencies missed the measured ones by 13% in the median and were mostly too high, most of all in the magnets Fe and FeSn, at 1.7 and 2.6 times the measured."}, "notes": ["BoltzTraP2 interpolated the bands from 418 irreducible k-points. The sums over the Fermi surface are at 300 K, without spin–orbit coupling. The plasma frequency is Drude's, unscreened. All electrons are taken to have one mean free path λ, which isn't calculated. Correlations that make electrons heavier are left out."], "caution": "Some of these results are doubtful; see the notes after them.", "values": {"plasma_frequency_eV": 2.57, "rms_fermi_velocity_1e5_m_per_s": 8.99, "resistivity_times_mean_free_path_1e-16_ohm_m2": 66.8, "lowest_plasma_frequency_eV": 0.14, "highest_plasma_frequency_eV": 4.44, "resistivity_times_mean_free_path_along_best_axis_1e-16_ohm_m2": 22.3, "resistivity_times_mean_free_path_along_worst_axis_1e-16_ohm_m2": null}, "structure": {"cell": {"a": 14.537, "b": 5.8, "c": 11.051, "beta": 120.59}, "sites": [["K", "2a", 0, 0, 0], ["Sn", "4i", 0.1922, 0, 0.6713], ["I", "4i", 0.0045, 0, 0.6886], ["I", "4i", 0.2937, 0, 0.379], ["I", "4i", 0.3423, 0, 0.9656]], "relaxed_in": "r²SCAN+rVV10", "starting_structure": "a calculated one from the Alexandria database"}, "ground_state": {"method": "r²SCAN+rVV10", "program": "dft", "energy_above_hull_meV_per_atom": 64, "magnetic_order": "none"}, "notes_on_the_results": {"notes": ["The plasma frequency is 4.44 eV along b, 0.21 at 9° from the normal to the ab plane and 0.14 at 9° from a, with a root mean square of 2.57. On their own k-mesh, these sums have 0.14 states per eV and atom at the Fermi level.", "The resistivity times λ is 22.3 × 10⁻¹⁶ Ω m² along b, 9800 at 8° from the normal to the ab plane and 21000 at 8° from a, with a harmonic mean of 66.8. A product of over 999 isn't given as a value, since it is only rough, and the k-mesh's noise can make it far too low.", "A plasma frequency under 0.2 eV may be mostly the k-mesh's noise.", "Its free electrons move almost only along one direction. Such a metal often opens a gap by a Peierls distortion, which needs a larger cell or less symmetry than the relaxation allows.", "The remaining notes are on the crystal's structure and ground state.", "In our runs, under 1% of the halogen-rich crystals that began from a measured structure were metals without moments. So the real crystal may distort, split its valences or take moments, and have a gap, though HSE06 seldom opened one in such a metal's own structure."]}, "run_times": {"this_property": ["r²SCAN+rVV10 single point with band energies, 5 runs (9 atoms, 120 k-points): from 8 s (bands at 57 k-points) to 56 s (bands at 320 k-points) on 16 vCPUs, summing to 2.7 min.", "BoltzTraP2, band interpolation and Boltzmann transport, 3 runs (9 atoms, 2 bands): from 3 s (57 irreducible k-points) to 3 s (418 irreducible k-points) on 4 vCPUs (AMD EPYC), summing to 9 s.", "Together these used 44 vCPU-minutes."]}}